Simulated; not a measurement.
{"step": "Rh(acac)(cod)* → Rh(cod)* + acac*", "covered_by": "CO*, 13 in the cell, or 7.3 a nm²", "abbreviations": {"acac": "acetylacetonate, C5H7O2", "cod": "1,5-cyclooctadiene, C8H12"}, "face": "Rh(211)", "about": "Part of a network of reactions for the thermal atomic layer deposition of Rh on itself. The slab was cut from the crystal at rev-vdW-DF2's lattice (a = 3.811 Å), and is 8.4 Å thick, with its lowest 50% of atoms held. It has (111) terraces three atoms wide, between (100) steps. In rev-vdW-DF2's tests of this slab with Cl, CO and an adatom, a finer k-mesh than the energies' moved an energy of adsorption by up to 0.02 eV (1.3%), a wider cell (where the site was the same) by 0.006 eV (0.4%), and more held layers by 0.03 eV (1.7%), where the percentages are of those energies' mean size. The clean slab has no moment in rev-vdW-DF2, but r²SCAN+rVV10 has a magnetic state that is 2 meV an atom lower, which isn't used.", "method": "Plane-wave PAW DFT in our DFT code. rev-vdW-DF2 made the structures and vibrations, from starts that learned potentials proposed, and r²SCAN+rVV10, optB88-vdW and RPBE are single points on those structures. optB88-vdW is close kin to rev-vdW-DF2, so their agreement shows little. RPBE has no dispersion, so it binds large fragments too weakly, to the slab and to each other. A star marks what is adsorbed. Energies are electronic, with no zero-point energy unless they say so. PET-MAD ran with D3 dispersion. The slab is Rh120, with its lowest 60 atoms held, in a cell of 1.78 nm² by 27.5 Å, with a dipole correction. Its k-mesh is 2×2 shifted for structures and 2×2 shifted for energies, which are extrapolated from a Gaussian smearing of 0.2 eV. Each energy had a search for lower electronic states. rev-vdW-DF2's also tested for a magnet, and the other methods have spin only where it found one. In a bond or a structure the slab's atoms are marked (s) and the layer's (l), and z is from the slab's highest atom under the layer alone. Atoms count as bonded within 1.22 times the sum of their covalent radii plus 0.1 Å, and hollows of different stacking aren't told apart. Wavenumbers are with the slab held still, so by the reduced mass the stretch of a bond to one of its atoms is too low, by up to about half where that atom is much the lighter. The layer is held still too, so the stretch of a heavy atom's bond to one of its light atoms can be several times too low. The layer's copies are spectators, and whatever the equation names is added to them. Every structure has that same count, which stay whole on the slab but are arranged anew, and its energy is taken against the layer alone, as its own search arranged it, which needn't be the lowest way. What is added can squeeze the spectators into the rest of a small cell, which can cost more than on a wide face at this coverage. Only a metal atom that is added, bare or in a complex, may bond to spectators, and not if one of its ligands is their like. Any other bond to one counts as another species, and so as another step. Whether such a layer would form, or last at a process's temperature, isn't tested here. Each reactant and product is at its lowest found, in a cell of its own with the whole layer. But Rh(acac)(cod)* was sought by landing the free molecule, so a lower form may lie behind a barrier. A path may pass through such a form, and the values still count from the given one.", "the_layer_alone_in_rev-vdW-DF2": {"copies_by_their_bonds": {"C to 2 Rh": 9, "C to 3 Rh": 4}}, "search": "The learned potential PET-MAD began 32 scans, tried tops in 64 further arrangements of the spectators, and refined the lowest. A further search put DFT's top on the clean face among the spectators. DFT tried only the lowest few paths, and a lower one may exist. Moves between sites, of the spectators too, are taken to be faster than the step.", "known_errors": ["Against 15 barriers of small molecules on Ru, Rh, Ir and NiAl, derived from measurements (three are those of functionals that match molecular beams, one of them RPBE), the mean absolute error was 0.41 eV (46% of the mean size) in rev-vdW-DF2, 0.50 (55%) in r²SCAN+rVV10, 0.35 (39%) in optB88-vdW and 0.16 (18%) in RPBE. On average rev-vdW-DF2 put the 7 from the gas 0.56 eV (77%) too low, the 5 splittings on the surface 0.29 eV (31%) too low and the 3 recombinations 0.28 eV (22%) too high. In rev-vdW-DF2, 29 differences between them of over 0.2 eV (0.87 on average) were 58% off, and 86% had the right sign. So rev-vdW-DF2 missed our pass mark (0.2 eV and 25%, with differences under 50% off and 85% right in sign). RPBE met it. Trends between faces are barely tested. No measured case had a halogen, a precursor or a large ligand, or was on Mo or a silicide.", "In all 26 whole reactions that were checked against tabulated enthalpies (of metal halides, carbonyls and RuO₄), all four methods put the way from the gaseous precursor to the film too far uphill, by a mean 1.6 to 1.9 eV a molecule (47% to 57% of the mean size). Their spread doesn't show this error, and how it's shared among the steps is unknown.", "That check is of clean faces. Among spectators only two values were checked, water's binding among O on Ru and CO's barrier to burning among O on Rh (with 0.44 of a layer, against the measured 0.5), and the mean absolute error was 0.18 eV (20% of the mean size) in rev-vdW-DF2, 0.33 (37%) in r²SCAN+rVV10, 0.18 (21%) in optB88-vdW and 0.27 (30%) in RPBE. These are too few for a pass.", "A lower arrangement may exist. A fragment that is no step's reactant has seldom had such a start.", "Of 161 random states and tops on covered faces, a search twice as long from another seed found one lower by over 0.1 eV for 29 (18%), by 1.12 eV at most, and only a higher one for 25. It found one for 1 of the 2 that had none.", "In 14 random cases with no spin in the narrower cells, VASP's r²SCAN+rVV10 gave the saddles' heights over their two ends within 0.008 eV of this program's on average (1.0% of their mean size), and 0.04 eV at worst."], "outcome": "On the lowest proposed path DFT found no saddle, and its products relaxed straight back to the reactants. The path may rise further, so the barrier is a lower bound for it. The top is no stationary point: DFT relaxed it with its reacting coordinates held where PET-MAD's path was highest, and with springs on any other bond within the adsorbate that was about to part.", "top_above_the_reactants_eV": {"covered": {"optB88-vdW": 0.58}, "clean": {"rev-vdW-DF2": 0.23, "r²SCAN+rVV10": 0.29, "optB88-vdW": 0.22, "RPBE": 0.25}}, "top_above_the_free_molecule_eV": {"covered": {"r²SCAN+rVV10": -2.12, "optB88-vdW": -1.64, "RPBE": 2.63, "signs": "differ, but only by RPBE's"}, "clean": {"rev-vdW-DF2": -3.28, "r²SCAN+rVV10": -3.96, "optB88-vdW": -3.24, "RPBE": 0.09}}, "entrance": "PET-MAD pressed the molecule through the layer onto the slab and lifted it off in several ways, and DFT relaxed only the highest point of the lowest one or two, with the height of its centre held and springs that keep its bonds from stretching far, which can raise it. A point whose layer then moved by over 0.8 Å is passed over, so the easiest way in may be lower. It lay 5.0 Å from the slab, and at -0.68 eV against the free molecule in rev-vdW-DF2. So no clear barrier over the gas was seen, but the potential may hide one further in. The layer moved by up to 0.4 Å in that relaxation, so a point further in may lie higher.", "rates": {"about": "By transition-state theory, at kT/h over the highest in free energy of the top and the two sides, with no tunnelling, diffusion or count of equivalent paths. Where two fragments meet, a constant is per site, and is to be multiplied by both coverages. The adsorbate's atoms vibrate harmonically on a rigid slab, with imaginary modes and those under 50 cm⁻¹ raised to that, which understates the entropy of what is loosely bound. They leave out the layer's own vibrations and the entropy of its arrangements. The products apart have no energy here, so no rise to them is counted.", "°C": [200, 300, 400], "forward": {"rev-vdW-DF2_zero_point_change_to_the_top_eV": -0.01, "rev-vdW-DF2_prefactor_over_the_top_at_300_°C_per_s": "3.0e+12", "log10_rate_constant_per_s": {"rev-vdW-DF2": [6.7, 7.7, 8.5], "r²SCAN+rVV10": [6.7, 7.7, 8.5], "optB88-vdW": [6.4, 7.5, 8.3], "RPBE": [6.8, 7.8, 8.5], "range": [0.4, 0.3, 0.2], "range_without_RPBE": [0.3, 0.2, 0.2]}}, "from_the_gas": {"about": "Of an ideal gas that is trapped at every collision, and then either leaves or takes this step, on 15 sites a nm². It assumes a free way to where the path begins, which may be a ready hole in the layer, so the real chance may be orders of magnitude lower.", "collisions_per_site_and_s_at_10_Pa": [4600.0, 4200.0, 3800.0], "log10_chance_per_collision_if_the_way_in_is_free": {"rev-vdW-DF2": [0.0, 0.0, 0.0], "r²SCAN+rVV10": [0.0, 0.0, 0.0], "optB88-vdW": [0.0, 0.0, 0.0], "RPBE": [-35.8, -30.8, -27.2], "range": [35.8, 30.8, 27.2], "range_without_RPBE": [0.0, 0.0, 0.0]}}}, "in_rev-vdW-DF2": {"apart": {"Rh(acac)(cod)*": "Rh to 3 Rh; O to 1 Rh (×2); C to 1 Rh (×2)"}, "along_the_path": {"before": {"eV_against_the_top_on_the_structures_mesh": -0.33, "parting_Rh1–O15_Å": 2.13, "bonded": "Rh to 3 Rh; O to 1 Rh (×2); C to 1 Rh (×2)"}, "top": {"eV_against_the_top_on_the_structures_mesh": 0.0, "parting_Rh1–O15_Å": 2.88, "bonded": "Rh to 3 Rh; O to 1 Rh (×2); C to 1 Rh (×2)"}}, "at_the_top": {"bonds_to_the_slab_Å": {"Rh1–Rh(s)": [2.7, 2.71, 2.75], "O7–Rh(s)": [2.14], "C8–Rh(s)": [2.12], "C10–Rh(s)": [2.24], "O15–Rh(s)": [2.04]}, "own_bonds_Å": {"C2–C6": 1.5, "C6–O7": 1.26, "C6–C8": 1.47, "C8–C10": 1.47, "C10–C11": 1.5, "C10–O15": 1.31, "Rh1–C16": 2.18, "Rh1–C18": 2.23, "C16–C18": 1.4, "C18–C20": 1.5, "C20–C23": 1.54, "Rh1–C26": 2.15, "C23–C26": 1.52, "Rh1–C28": 2.11, "C26–C28": 1.42, "C28–C30": 1.5, "C16–C33": 1.51, "C30–C33": 1.54}, "bader_charge_e": 0.34, "bader_charges_e": {"Rh1": 0.33, "C2": -0.01, "C6": 0.85, "O7": -1.07, "C8": -0.14, "C10": 0.64, "C11": 0.02, "O15": -1.02, "C16": -0.09, "C18": -0.06, "C20": 0.05, "C23": 0.05, "C26": -0.05, "C28": -0.07, "C30": 0.04, "C33": 0.05}, "work_function_eV": {"the_layer_alone": 6.81, "with_it": 5.32}, "wavenumbers_cm-1": "13i 62 66 83 88 90 100 121 133 146 150 176 180 189 211 215 233 237 245 259 298 310 328 352 364 422 461 465 471 490 540 546 591 641 650 683 749 764 799 805 817 847 861 877 885 917 932 949 965 973 978 983 986 999 1001 1050 1076 1141 1154 1158 1168 1185 1197 1214 1217 1249 1277 1282 1318 1327 1333 1346 1350 1356 1359 1399 1406 1410 1415 1423 1431 1440 1450 1464 1475 1521 2911 2921 2925 2945 2949 2965 2994 2996 3001 3005 3011 3016 3021 3051 3065 3083 3093 3096 3098", "to_the_nearest_spectators_Å": ["H27–O(l) 2.24", "H13–O(l) 2.25", "H3–O(l) 2.27"], "structure_Å": "Rh1 0.00 0.00 1.80; C2 -0.61 -4.36 3.26; H3 -1.51 -3.80 3.53; H4 0.13 -4.36 4.08; H5 -0.90 -5.41 3.09; C6 -0.01 -3.85 2.00; O7 -0.69 -3.12 1.23; C8 1.40 -4.19 1.76; H9 1.69 -5.12 2.27; C10 2.41 -3.14 1.99; C11 3.54 -3.47 2.92; H12 3.13 -3.56 3.94; H13 4.30 -2.68 2.91; H14 4.01 -4.43 2.66; O15 2.20 -1.86 1.79; C16 0.18 -0.94 3.76; H17 0.53 -1.94 3.48; C18 1.12 0.10 3.72; H19 2.14 -0.13 3.41; C20 0.89 1.37 4.50; H21 1.73 2.05 4.32; H22 0.91 1.12 5.58; C23 -0.44 2.06 4.12; H24 -1.20 1.88 4.89; H25 -0.28 3.15 4.09; C26 -1.00 1.63 2.78; H27 -1.06 2.43 2.05; C28 -1.89 0.54 2.58; H29 -2.57 0.61 1.72; C30 -2.28 -0.46 3.63; H31 -2.66 -1.36 3.12; H32 -3.13 -0.07 4.22; C33 -1.11 -0.87 4.54; H34 -1.33 -1.86 4.98; H35 -1.00 -0.18 5.38; Rh(s) -0.68 -0.19 -0.82; Rh(s) 1.17 1.60 -0.03; Rh(s) 1.69 -1.12 -0.05; Rh(s) -0.17 -2.85 -0.83; Rh(s) 2.25 -3.79 -0.14; O(l) -2.96 3.40 1.37; O(l) 6.28 -3.04 1.91; O(l) -3.49 -3.49 2.47"}}, "notes": ["In RPBE the reactant lies above the free molecule at this structure, so barriers and rates from that state mean little there."], "run_times": ["a search for a fragment's layers with the learned potential PET-MAD (192 atoms): 8,826 s on 16 vCPUs (AMD EPYC).", "anneals by molecular dynamics, and relaxations with a learned potential, and not DFT (146 atoms): 90 s on one shared H100.", "relaxations with a learned potential, and not DFT (146 atoms): 2 s on one shared H100.", "rev-vdW-DF2 relaxation of a slab in our DFT code, 4 runs (146 atoms): 480 to 1,630 s each on 16 vCPUs (AMD EPYC, Intel Xeon).", "rev-vdW-DF2 single point on a slab in our DFT code, with a search for lower electronic states, 4 runs (146 to 181 atoms): 110 to 631 s each on 16 vCPUs (AMD EPYC).", "a search for a fragment's poses with the learned potential PET-MAD (155 atoms): 2,779 s on 16 vCPUs (AMD EPYC).", "a search for a step's saddles with the learned potential PET-MAD, 3 runs (155 to 181 atoms): 2,497 to 5,395 s each on 16 vCPUs (AMD EPYC, Intel Xeon).", "a search for a fragment's poses among spectators with the learned potential PET-MAD (181 atoms): 2,994 s on 16 vCPUs (Intel Xeon).", "rev-vdW-DF2 search for a saddle and its ends in our DFT code, with the learned potential PET-MAD choosing the steps, 3 runs (181 atoms): 723 to 7,021 s each on 16 vCPUs (AMD EPYC, Intel Xeon).", "r²SCAN+rVV10 single point on a slab in our DFT code, with a search for lower electronic states, 2 runs (146 to 181 atoms): 307 to 859 s each on 16 vCPUs (AMD EPYC, Intel Xeon).", "optB88-vdW single point on a slab in our DFT code, with a search for lower electronic states, 2 runs (146 to 181 atoms): 131 to 272 s each on 16 vCPUs (AMD EPYC, Intel Xeon).", "RPBE single point on a slab in our DFT code, with a search for lower electronic states, 2 runs (146 to 181 atoms): 138 to 243 s each on 16 vCPUs (Intel Xeon).", "rev-vdW-DF2 force constants of an adsorbate by finite differences in our DFT code, 6 runs (181 atoms): 1,456 to 4,572 s each on 16 vCPUs (AMD EPYC, Intel Xeon)."]}